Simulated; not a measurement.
{"material": "amorphous Ge₄₈Sb₇Se₃₀Te₁₅", "family": "selector and phase-change alloys", "design": {"base": "Ge", "second": "Te", "second_percent": 15, "third": "Se", "third_percent": 30, "fourth": "Sb", "fourth_percent": 7}, "nominal_atomic_percent": {"Ge": 48.0, "Sb": 7.0, "Se": 30.0, "Te": 15.0}, "method": "A learned potential (a NEP) cooled 6 melts of about 100 atoms (starting temperature 1200 K) at 0.7 K/ps, under 0.3 GPa, and another, PET-MAD, annealed them. r²SCAN+rVV10 then relaxed each glass's atoms and volume at 0 K. The melts were cooled under a load, which was chosen to bring six trial glasses near their measured densities. So fast a quench leaves more disorder than a real glass has, and the composition may really crystallise or unmix. VASP then calculated the cells in r²SCAN+rVV10 at one k-point, without spin. A cell counts as relaxed if no force is over 0.15 eV/Å. A learned potential proposes how the ions follow a strain or a field, and directions in which it slides are pinned. That can leave one cell's modulus a fifth too high. The moduli are Voigt's averages, an upper bound. Neighbours are counted within 0.4 Å of the sum of their covalent radii but not across four-membered rings, and their means are over the atoms. The mean bond length averages each kind of bond's median. The formation energy is from the elements' crystals and molecules, whose runs had their own cutoff and k-meshes, with no correction. The electrons' responses are plain r²SCAN's. The spectrum is of independent electrons on a finer mesh, with the empty bands raised by HSE06's shift. Tauc's line is fitted where α is 100,000 to 400,000 per cm. The index is at 1550 nm, from that spectrum alone. The index leaves out the defects' absorption, below the Tauc gap or under 0.25 eV in r²SCAN. A nearly gapless cell's index can be a fifth from the others'.", "check_against_measurements": {"summary": "Against measurements on chalcogenide films and glasses, this method's mean error, and its root-mean-square error in a change, were: density 3% low and 4% (32 cases, and 1 with no value); Young's modulus 14% low and 20% (32 cases); index 7% high and 11% (18 cases); dielectric constant κ 4% high and 24% (8 cases, and 2 with no value); Tauc gap 22% low and 29% (27 cases). Over amorphous materials of all sorts, they were 1% high and 2% for 50 bond lengths, and 1% high and 13% for 53 coordination numbers. Between like materials the Tauc gap did no better than predicting no change. There were too few cases to judge dielectric constant κ. No formation energy or thermal conductivity was compared.", "properties": {"density": {"bar": "met", "least_change_taken_as_resolved": "10%"}, "Young's modulus": {"bar": "missed, with an error in a change of 20%, against a bar of 13% and 44% for predicting no change", "least_change_taken_as_resolved": "22%"}, "refractive index": {"bar": "missed, with an error in a change of 11%, against a bar of 3.5% and 22% for predicting no change", "least_change_taken_as_resolved": "13%"}, "mean bond length": {"bar": "missed, with an error in a change of 2.7% among films, against a bar of 2% and 22% for predicting no change", "least_change_taken_as_resolved": "4%"}, "mean coordination number": {"bar": "missed, with an error in a change of 13% (15% among films), against a bar of 10% and 69% for predicting no change", "least_change_taken_as_resolved": "17%"}}, "failed": {"Tauc gap, between like materials": "an error in a change of 29%, against a bar of 9% and 24% for predicting no change"}}, "remarks": ["Tauc's line is fitted to the cells' mean r²SCAN spectrum of independent electrons, raised by that much, where α is 100,000 to 400,000 cm⁻¹."], "caution": "Some of these results are doubtful; see the notes after them.", "density_g_per_cm3": {"mean": 5.17, "standard_error": 0.021, "cells": 6}, "youngs_modulus_gpa": {"mean": 33.173, "standard_error": 1.177, "cells": 6}, "refractive_index": {"mean": 4.511, "standard_error": 0.151, "cells": 4}, "static_dielectric_constant": {"mean": 25.35, "standard_error": 2.825, "cells": 2}, "tauc_gap_ev": {"mean": 0.431, "standard_error": 0.113, "cells": 4}, "mean_coordination": {"mean": 3.057, "standard_error": 0.03, "cells": 6}, "mean_bond_length_angstrom": {"mean": 2.573, "standard_error": 0.003, "cells": 6}, "formation_energy_ev_per_atom": {"mean": -0.028, "standard_error": 0.002, "cells": 6}, "reuss_lower_bound_on_youngs_modulus_gpa": 29.954, "neighbours": {"Ge": {"Ge": {"number": 1.361, "median_distance_angstrom": 2.53}, "Sb": {"number": 0.219, "median_distance_angstrom": 2.711}, "Se": {"number": 1.361, "median_distance_angstrom": 2.471}, "Te": {"number": 0.701, "median_distance_angstrom": 2.704}}, "Sb": {"Ge": {"number": 1.5, "median_distance_angstrom": 2.711}, "Sb": {"number": 0.429, "median_distance_angstrom": 2.889}, "Se": {"number": 0.81, "median_distance_angstrom": 2.663}, "Te": {"number": 0.5, "median_distance_angstrom": 2.923}}, "Se": {"Ge": {"number": 2.178, "median_distance_angstrom": 2.471}, "Sb": {"number": 0.189, "median_distance_angstrom": 2.663}}, "Te": {"Ge": {"number": 2.244, "median_distance_angstrom": 2.704}, "Sb": {"number": 0.233, "median_distance_angstrom": 2.923}}}, "spectrum": {"note": "Near and below the gap it includes the defect states that so fast a quench leaves.", "photon_energy_ev": [0.4, 0.9, 1.4, 1.9, 2.4, 2.9, 3.4], "epsilon_2": [0.718, 7.996, 8.632, 11.208, 13.03, 13.91, 14.189]}, "notes_on_the_results": {"remarks": ["Cell 1 gave no response to a field. The electrons didn't reach self-consistency.", "Cell 4 gave no response to a field. Its ε∞ was very uneven or far too large, as a level in the gap can make it, and is left out.", "Cell 3's response to a field is kept, but is doubtful. Its gap in r²SCAN is under 0.25 eV on the spectrum's finer mesh, and defect levels often inflate such a cell's ε∞, which here is 16.4.", "Where a cell's gap on that mesh is over 0.25 eV, ε∞ is 15.6.", "HSE06's highest filled and lowest empty levels at Γ, which may be a defect's, lie 0.95, 0.68, 0.60, 0.91 eV apart in the cells. It puts the six levels on each side of the gap 0.31 eV further apart, on average, than r²SCAN does.", "The cells' own indices are 4.311, 4.972, 4.465, 4.337, and those cells' mean density is 5.152 g/cm³.", "These cells' mean spectrum absorbs at the index's wavelength (α is about 50,000 cm⁻¹), so that figure is the real part."]}, "run_times": ["melt and quench on a learned NEP in LAMMPS, and an anneal on PET-MAD-S 1.6, 6 runs (99 to 101 atoms): 1,143 to 1,308 s each on 4 vCPUs (AMD EPYC).", "r²SCAN+rVV10 relaxation in VASP, 6 runs (99 to 101 atoms): 1,040 to 2,371 s each on 16 vCPUs (AMD EPYC).", "r²SCAN response to a field in VASP, with no result: 5,919 s on 16 vCPUs (AMD EPYC).", "r²SCAN+rVV10 elastic constants in VASP, 6 runs (99 to 101 atoms): 854 to 1,592 s each on 16 vCPUs (AMD EPYC).", "HSE06 levels in VASP, 4 runs (99 to 101 atoms): 176 to 378 s each on 16 vCPUs (AMD EPYC, Intel Xeon).", "r²SCAN optical spectrum in VASP, 4 runs (99 to 101 atoms): 588 to 652 s each on 16 vCPUs (AMD EPYC).", "r²SCAN response to a field in VASP, 3 runs (99 to 101 atoms): 2,261 to 6,665 s each on 16 vCPUs (AMD EPYC).", "r²SCAN+rVV10 force constants in VASP, 3 runs (99 to 101 atoms): 352 to 703 s each on 16 vCPUs (AMD EPYC, Intel Xeon)."]}